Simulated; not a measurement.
{"formula": "AuGaAl", "space_group": "F-43m", "property": "optical response and colour of a metal", "method": {"name": "r²SCAN", "program": "dft", "known_error": "In our tests on 21 metals, its reflectance near 633 nm missed the measured one by 4 percentage points in the median, but by 19 to 28 in copper, TiN and AuAl₂, and in an earlier test by 38 in VN."}, "notes": ["The spectrum is that of independent particles, without local fields or spin–orbit coupling. The free electrons' damping isn't calculated, but taken as 0.1 eV. The transitions between bands are smeared by 0.1 eV, and their lifetimes, which would smooth peaks and dips, are left out.", "A reflectance is a flat surface's at normal incidence, and the colour is that of its mirror reflection in daylight. They and ε are means over polarisations. The film is free-standing and has that mean ε, and the sunlight is AM1.5G. The sphere is far smaller than the wavelength, and a value for a range is a mean over photon energy. The dip is the lowest clear local minimum from 390 to 750 nm, and its place is only rough.", "r²SCAN puts the filled d bands of Au too high, so any transitions from them begin too low, in a true metal by some tenths of an eV.", "The lowest plasmon is taken as the first energy at which ε₁ rises through zero with an ε₂ under 2, or under 5 if that zero is sharp. The strongest peak of energy loss can lie far higher. Over 8 eV ε₁ often grazes zero, so the plasmon can be many eV wide, and another zero could have counted. Its energy hasn't been tested against measurement."], "structure": {"cell": {"a": 6.03}, "sites": [["Au", "4a", 0, 0, 0], ["Ga", "4c", 0.25, 0.25, 0.25], ["Al", "4d", 0.75, 0.75, 0.75]], "relaxed_in": "r²SCAN", "starting_structure": "a calculated one from the Alexandria database"}, "values": {"unscreened_plasma_energy_of_free_electrons_eV": 8.0, "lowest_plasmon_eV": 15.05, "interband_onset_eV": null, "reflectance_percent": {"450 nm": 51, "550 nm": 32, "633 nm": 55, "650 nm": 60}, "permittivity_at_633_nm": {"ε1": -4.5, "ε2": 6.3}, "dip_in_reflectance": {"wavelength_nm": 530, "reflectance_percent": 32}, "interband_ε2": {"0.5 eV": 42, "0.75 eV": 14, "1 eV": 6.0, "1.25 eV": 4.8, "1.5 eV": 4.9, "2 eV": 5.5, "3 eV": 23, "5 eV": 5.8}, "plasmonic_quality_−ε1/ε2_at_633_nm": 0.72, "colour_CIELAB": {"L*": 68, "a*": 22, "b*": -13, "C*": 25}, "sunlight_absorbed_by_an_opaque_piece_percent": 30, "daylight_through_a_10_nm_film_percent": 49, "absorption_of_a_small_sphere_in_water_um2_per_um3": {"400 to 700 nm": 18, "700 to 1350 nm": 3.8}, "mean_interband_ε2_from_800_to_2500_nm": 11}, "ground_state": {"method": "r²SCAN", "program": "dft", "energy_above_hull_meV_per_atom": 3, "magnetic_order": "none"}, "notes_on_the_results": {"notes": ["The mean ε₁ first rises through zero at 2.17 eV, but with an ε₂ of 6.7 that is too damped to count as a plasmon. The lowest zero that is sharp, or has little loss, is the plasmon at 15.05 eV.", "Up to 8 eV, the mean ε₂ of the transitions between bands has a local peak of 23 at 3.0 eV. It is already over 1 at 0.3 eV, the lowest energy that is looked at, so no onset is given. A clear window, in which it stays under 1 just above the plasmon, is looked for only where the plasmon lies under 5 eV.", "Between 0.5 and 5 eV, a small sphere of it in water absorbs with its most prominent peak at 2.01 eV, where its cross-section for each volume is 34 μm² per μm³ and ε is −3.4 + 6.4i. By 5 eV that cross-section has risen further, to 92. The sphere's plasmon needs ε₁ near −3.5 and a small ε₂."]}, "run_times": {"this_property": ["r²SCAN single point with independent-particle optics (3 atoms, 10×10×10 k-mesh, 17 empty bands, k·p interpolation between the k-points): 28 s on 4 vCPUs (AMD EPYC)."]}}